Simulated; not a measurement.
{"formula": "Ba2CmReO6", "space_group": "Fm-3m", "property": "band gap", "method": {"name": "HSE06, without phonons or spin–orbit coupling", "program": "dft", "known_error": "We have no test on such magnets, and in our tests on four magnetic dioxides of actinides HSE06 missed the measured gap by 0.3 eV on average."}, "notes": ["The least direct gap is taken within one spin.", "HSE06's band edges were sought on its k-mesh, at points where the ground state's bands lie at or near their edges, and where its own levels pointed to a narrower gap. So a place that symmetry doesn't fix is usually taken from those bands, and is only rough.", "HSE06 with spin–orbit coupling isn't set up here for magnets.", "Spin–orbit coupling, which is left out, may change this gap.", "Coordinates of k are in the reciprocal axes of the conventional cell.", "The remaining notes are on the crystal's structure and ground state.", "Nearly all the compounds of Cm from which the hull is built are copies of like elements' compounds, so a missing competing phase is likelier than usual.", "Without a U, r²SCAN can turn an insulating oxide or halide with moments into a metal.", "The magnetic orders were compared without spin–orbit coupling, which is strong on Re, and can change which is lowest.", "r²SCAN can give a metal moments that are too large, or that the real one lacks, and can choose the wrong order."], "caution": "Some of these results are doubtful; see the notes after them.", "values": {"band_gap_eV": 0.54, "gap_type": "indirect", "valence_top_at": "X", "conduction_bottom_at": "Γ", "least_direct_gap_eV": 1.34, "least_direct_gap_at": "near k = (1, 0.2, 0.2)", "band_gap_with_spin_orbit_eV": null}, "structure": {"cell": {"a": 8.503}, "sites": [["Ba", "8c", 0.25, 0.25, 0.25], ["Cm", "4a", 0, 0, 0], ["Re", "4b", 0.5, 0.5, 0.5], ["O", "24e", 0.2692, 0, 0]], "relaxed_in": "r²SCAN", "starting_structure": "a guess, made by putting other elements into another crystal's structure, with its cell estimated from like compounds, by learned potentials and a fit to DFT's volumes"}, "ground_state": {"method": "r²SCAN", "program": "dft", "energy_above_hull_meV_per_atom": 5, "band_gap_eV": 0.0, "band_gap_with_spin_orbit_eV": 0.0, "magnetic_order": "ferrimagnetic"}, "notes_on_the_results": {"notes": ["Both edges belong to the minority spin.", "HSE06's state is the lower of two that were found with the d or f orbitals filled differently, by 25 meV per atom.", "HSE06 can hold up moments and open a false gap in a compound of a 4d or 5d metal that is really a metal, as many ruthenates and molybdates are.", "The structure was relaxed as a metal's, since r²SCAN leaves it no gap."]}, "run_times": {"this_property": ["HSE06 single point with band energies, 2 runs (10 atoms, 5×5×5 k-mesh, bands at 5 k-points, spin-polarised): 2.4 to 2.6 min each on 16 vCPUs (Intel Xeon).", "PBEsol+U single point, 4 runs (10 atoms, 16 k-points, spin-polarised): 5 to 9 s each on 4 vCPUs (Intel Xeon), summing to 27 s.", "PBEsol+U search for the lowest filling of the orbitals (10 atoms, 16 k-points, spin-polarised, light settings): 1.7 min on 4 vCPUs (Intel Xeon).", "Together these used 88 vCPU-minutes."]}}